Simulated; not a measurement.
{"formula": "Ga5P3Se2S", "space_group": "Pmm2", "property": "refractive index and optical absorption", "method": {"name": "r²SCAN by independent particles, moved to HSE06's gap, without excitons, local fields, phonons or spin–orbit coupling", "program": "dft", "known_error": "In our tests on 54 crystals with direct gaps over 1.2 eV, it missed the refractive index measured below the gap by 3% on average, while Abbe numbers were about a quarter too high, and absorption near the edge was often only half the measured."}, "notes": ["The onsets share the error of HSE06's gap. In our tests on 150 semiconductors to which it gave 1 to 4 eV, HSE06 missed the measured gap by 0.3 eV on average, and was up to about 1 eV too narrow in ionic ones.", "The remaining notes are on the crystal's structure and ground state.", "The gap in r²SCAN is typically 20 to 30% too narrow, by our tests."], "values": {"refractive_index_at_long_wavelengths": 2.74, "electronic_permittivity": 7.51, "refractive_index_at_589_nm": 2.96, "refractive_index_at_589_nm_by_polarisation": {"along a": 2.95, "along b": 2.95, "along c": 2.96}, "birefringence_at_long_wavelengths": 0.014, "birefringence_at_589_nm": 0.008, "abbe_number": null, "onset_of_direct_absorption_at_1_per_μm_eV": 2.79, "onset_above_band_gap_eV": 0.43, "onset_of_direct_absorption_at_10_per_μm_eV": 3.55, "direct_absorption_at_589_nm_per_μm": 0, "efficiency_of_an_ideal_solar_cell_0.5_μm_thick_by_direct_absorption_percent": 8.1}, "structure": {"cell": {"a": 3.85, "b": 11.437, "c": 5.493}, "sites": [["Ga", "1a", 0, 0, 0], ["Ga", "2g", 0, 0.3416, 0.0083], ["Ga", "2h", 0.5, 0.1653, 0.4971], ["P", "1c", 0.5, 0, 0.7511], ["P", "2g", 0, 0.1693, 0.2487], ["Se", "2h", 0.5, 0.3456, 0.7293], ["S", "1b", 0, 0.5, 0.2422]], "relaxed_in": "r²SCAN", "starting_structure": "a calculated one, made by putting other elements into a structure from the Materials Project or the Crystallography Open Database and relaxing it with the learned potential PET-OMat"}, "ground_state": {"method": "r²SCAN", "program": "dft", "energy_above_hull_meV_per_atom": 5, "magnetic_order": "none"}, "notes_on_the_results": {"notes": ["Every transition is moved up by 0.57 eV, which makes the least direct gap 2.42 eV, as in HSE06. The band gap in HSE06 is 2.35 eV, and without phonons nothing is absorbed between the two.", "The transition across r²SCAN's least direct gap, at Γ, is allowed: its Kane energy 2|p|²/m is 1.10 eV, as a mean over polarisations (3.3 along a, 0.00 along b and 0.00 along c).", "Direct absorption that is under 1 per μm, but can still matter in a thick piece, begins at the least direct gap of 2.42 eV.", "Some polarisation reaches 1 per μm at 2.52 eV, and at 2.83 eV all of them do, a spread of 0.30 eV. By axis, it is first reached at 2.52 eV along a, 2.77 eV along b and 2.83 eV along c.", "Up to 9 eV, the mean ε₂, smoothed, has a peak of 18 at 5.8 eV.", "The mean index rises by 0.2014 from 656 to 486 nm, for an Abbe number of 9.7, which doesn't count, since the crystal absorbs at or near those wavelengths.", "Sunlight (AM1.5G) offers 8.2 mA/cm² above the band gap of 2.35 eV, of which a film 500 nm thick on a mirror, with no reflection at its front, absorbs 4.3 by direct transitions. With only the radiative loss of a perfect absorber with that gap, a film's efficiency would be 8.1%."]}, "run_times": {"this_property": ["HSE06 single point with band energies (11 atoms, 36 k-points, bands at 5 k-points): 29 s on 16 vCPUs (AMD EPYC).", "r²SCAN single point with independent-particle optics, 2 runs (11 atoms, 72 k-points): 42 s (1 k-point for the optics, 19 empty bands) and 3.0 min (46 empty bands) on 4 vCPUs (AMD EPYC).", "Together these used 23 vCPU-minutes."]}}